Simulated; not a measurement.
{"property": "XPS core-level shifts at a defect", "host": "crystalline InGaZnO₄, with Ga and Zn ordered in rows", "formula": "InGaZnO4", "space_group": "P2/m", "defect": "Al on a site of Ga next to F on a site of O", "symbol": "Al_Ga–F_O(+1)", "charge": 1, "series": ["Core-level shifts of Al in crystalline InGaZnO₄, with Ga and Zn ordered in rows", "Core-level shifts of F in crystalline InGaZnO₄, with Ga and Zn ordered in rows", "Core-level shifts of the host's atoms around a guest on a site of Ga next to F on a site of O in crystalline InGaZnO₄, with Ga and Zn ordered in rows"], "method": "Every value is calculated by DFT, and not measured, in the plane-wave PAW program VASP 6.6.1. The cell has 168 sites, on a lattice from r²SCAN in our DFT code, with one mean-value k-point, a cutoff of 410 eV, a finer grid for the density than usual and the PAW files Al_GW, F, Ga_d_GW, In_d, O and Zn. The start is the lowest state of this charge in an earlier search of many sites, shapes and spins, in r²SCAN and HSE06. Its relaxation is in the meta-GGA r²SCAN, as a closed shell. That state's bonds, charges and core levels are used to choose at most three atoms, within 5.5 Å of the defect. On that structure, r²SCAN, the screened hybrid HSE06 and the GGA PBEsol give each one's binding energy as the difference of two total energies (ΔSCF), without and with a whole core hole. Its electron leaves the cell, the valence electrons relax, and the atoms and the other core electrons are held. The hole has no spin, and there is no spin–orbit coupling. Such an energy holds a constant of the PAW file, so only its shift is given, from a reference in the same supercell. Our own code aligns each cell with the perfect one by its far atoms' core levels, and takes out the potential of a charged defect's images, as Kumagai and Oba's point charges (Phys. Rev. B 89, 195205) in the crystal's calculated static permittivity. Bader charges are from critic2, with the smooth valence density summed in the whole density's basins, so they can differ from all-electron ones. The warm-ups start from neutral atoms' density, which in a charged cell draws a harmless warning from VASP's mixer (BRMIX).", "definitions": "A positive shift is to a higher binding energy. It's that between two peaks of one sample, with one Fermi level, in the limit of few defects. A defect that moves the Fermi level also moves all the peaks together, which isn't counted. A charged defect's own potential is counted, with no screening by free carriers or by a nearby defect of the other sign. The initial-state part is from the Kohn–Sham core level in the ground state, and the screening part is the rest, which is negative where the electrons screen the hole better than at the reference. The final state is the one that an SCF with a closed shell reached, and there are no satellites, widths or intensities. Few atoms lie beside a dilute defect, so a shift doesn't show that its peak could be seen. A small v is a vacancy.", "lab_check": "This method missed its lab check, whose mark was a mean miss of 25%. On 36 shifts of a host's atom with one or two known bonds changed, r²SCAN's mean miss was 0.63 eV, or 56% of the measured shifts' mean size (59% in HSE06 and 52% in PBEsol). Of the 34 that were measured at 0.3 eV or more, it gave 33 the right sign and 1 almost no shift, but it gave the smaller shift of Si–H in silicon the wrong sign. All are lines of O, C, Si, Ge or As, so no metal's line was checked, and none was measured at a lone defect in a bulk crystal. They are of the same bond at a surface, at an interface or in a film, where its strain, screening and charge differ. Our shift was too large in 13 of the 14 where our defect was charged (mostly O–H), and too small in 15 of the 22 where it was neutral. On 6 shifts between two forms of a guest, mostly in heavily doped or implanted samples, r²SCAN's mean miss was 2.55 eV (89%), with every sign right. Most of that miss is from two shifts in SiO₂ between forms of opposite charge, which it made about 2.5 times too large.", "known_error": "In our tests in r²SCAN, a cell about twice as large moved 35 shifts at 16 charged defects by a mean 0.02 eV (1.5% of their mean size) and at most 0.08, and 12 shifts at 6 neutral ones by a mean 0.04 eV (6%) and at most 0.15, at a deep defect in silicon. A cutoff of 600 eV with harder PAW files for the light elements moved 20 shifts by a mean 0.01 eV (0.7%). Like atoms' core levels in the perfect cells differ by up to 0.04 eV, and mostly by under 0.01, so a shift of under 0.1 eV means little. Searching 61 defects again, with three times the random moves, found a lower state at 7 of their 183 stable charges (4%).", "notes": ["In our tests on a few gas molecules, the frozen core of this PAW file for Al put two Al 2p shifts a mean 0.15 eV (12%) off all-electron ΔSCF's in PySCF."], "lines": [{"line": "Al 2p", "atom": "Al1", "which": "the defect's own Al", "neighbours_in_r²SCAN": "4 O at 1.77 to 1.91 Å and 1 F at 2.04 Å", "Bader_charge_in_r²SCAN_e": 2.5, "against": "the line of Al_Ga(0) in the same crystal", "shift_eV": {"r²SCAN": 0.53, "HSE06": 0.54, "PBEsol": 0.5}, "agreement_between_methods": "The three methods agree on the sign. They span 0.04 eV, or 8% of their mean size.", "parts_in_r²SCAN_eV": {"initial_state": 0.45, "screening": 0.08}, "alignment_and_images_included_in_r²SCAN_eV": 0.26, "reference_sites_in_r²SCAN": [{"neighbours": "5 O at 1.80 to 2.08 Å", "Bader_charge_e": 2.5}]}, {"line": "F 1s", "atom": "F2", "which": "the defect's own F", "neighbours_in_r²SCAN": "1 Al at 2.04 Å and 3 In at 2.39 to 2.43 Å", "Bader_charge_in_r²SCAN_e": -0.86, "against": "the line of F_O(+1) in the same crystal", "shift_eV": {"r²SCAN": -0.02, "HSE06": -0.05, "PBEsol": -0.01}, "agreement_between_methods": "The three methods agree that it's within 0.1 eV of zero. They span 0.04 eV.", "parts_in_r²SCAN_eV": {"initial_state": -0.16, "screening": 0.14}, "alignment_and_images_included_in_r²SCAN_eV": -0.01, "reference_sites_in_r²SCAN": [{"neighbours": "1 Zn at 2.15 Å, 3 In at 2.29 to 2.31 Å and 1 O at 2.78 Å", "Bader_charge_e": -0.81}]}, {"line": "O 1s", "atom": "O5", "which": "the O whose bonds the defect changes most, or one of several such, which is on or near a site of its own, 1.8 Å from the nearest part of the defect", "neighbours_in_r²SCAN": "1 Al at 1.79 Å, 1 Ga at 1.91 Å and 1 Zn at 2.01 Å", "Bader_charge_in_r²SCAN_e": -1.44, "against": "the line of O on the same kind of site in the perfect crystal", "shift_eV": {"r²SCAN": 0.35, "HSE06": 0.35, "PBEsol": 0.31}, "shift_from_the_mean_line_of_all_its_sites_eV": {"r²SCAN": 0.62, "HSE06": 0.62, "PBEsol": 0.57}, "agreement_between_methods": "The three methods agree on the sign. They span 0.04 eV, or 12% of their mean size.", "parts_in_r²SCAN_eV": {"initial_state": 0.1, "screening": 0.25}, "alignment_and_images_included_in_r²SCAN_eV": 0.25, "reference_sites_in_r²SCAN": [{"share": 0.25, "neighbours": "2 Ga at 1.88 to 2.15 Å and 2 Zn at 1.97 to 1.98 Å", "Bader_charge_e": -1.3, "shift_from_the_mean_eV": 0.07}, {"is_this_atom's": true, "share": 0.25, "neighbours": "2 Ga at 1.89 to 1.90 Å and 2 Zn at 1.99 to 2.34 Å", "Bader_charge_e": -1.3, "shift_from_the_mean_eV": 0.27}, {"share": 0.25, "neighbours": "1 Zn at 1.98 Å and 3 In at 2.15 to 2.17 Å", "Bader_charge_e": -1.28, "shift_from_the_mean_eV": -0.24}, {"share": 0.25, "neighbours": "1 Ga at 1.94 Å and 3 In at 2.21 to 2.23 Å", "Bader_charge_e": -1.3, "shift_from_the_mean_eV": -0.1}]}], "structure_in_r²SCAN": {"shape": "One Al lies on a 5-fold site of Ga, with 4 O at 1.77 to 1.91 Å and 1 F at 2.04 Å. One F lies on a 4-fold site of O, with 1 Al at 2.04 Å, 3 In at 2.39 to 2.43 Å and 6 O at 2.67 to 3.00 Å. Those two atoms are 2.04 Å apart. The site of O that holds F is of kind 4 of 4, which has 1 Ga at 1.94 Å and 3 In at 2.21 to 2.23 Å in the perfect crystal.", "largest_force_eV_per_Å": 0.03, "triplet_above_the_closed_shell_at_this_structure_and_k_point_eV": 2.59, "nearest_and_most_shifted_atoms": {"columns": "atom, x, y and z (Å from the defect's middle), Bader charge (e), and initial-state shift (eV; Al 2p, F 1s, Ga 2p, In 3d, O 1s and Zn 2p) from its own site in the perfect crystal, or for one of the defect's own atoms from its reference", "rows": ["Al1 0.003 0.002 -1.019 +2.50 +0.45", "F2 -0.003 -0.002 1.019 -0.86 -0.16", "O3 1.538 0.889 -1.044 -1.45 -0.01", "O4 0.038 -1.789 -0.960 -1.44 +0.10", "O5 -1.531 0.929 -0.963 -1.44 +0.10", "O6 0.022 0.013 -2.931 -1.40 +0.53", "In7 -1.721 0.984 2.354 +1.95 +0.55", "In8 -0.008 -1.991 2.360 +1.94 +0.55", "In9 1.747 1.008 2.371 +1.94 +0.54", "O10 -0.006 1.848 3.249 -1.27 +0.54", "O11 1.598 -0.932 3.250 -1.27 +0.52", "Ga12 1.632 0.943 -3.303 +1.92 +0.39", "O13 -1.626 -0.941 3.357 -1.29 +0.49", "Zn14 -0.042 -1.934 -3.395 +1.33 +0.38", "Zn15 -1.697 0.930 -3.396 +1.33 +0.38", "Ga16 -1.631 2.825 -0.795 +1.93 +0.27"]}, "references": {"Al_Ga(0)": "One Al lies on a 5-fold site of Ga, with 5 O at 1.80 to 2.08 Å.", "F_O(+1)": "One F lies on a 4-fold site of O, with 1 Zn at 2.15 Å, 3 In at 2.29 to 2.31 Å and 1 O at 2.78 Å. The site of O that holds F is of kind 3 of 4, which has 1 Zn at 1.98 Å and 3 In at 2.15 to 2.17 Å in the perfect crystal."}, "primitive_cell_Å": ["6.6346 0.0248 0.0275", "-1.6479 2.8543 0.0000", "1.6985 0.9806 8.6074"], "supercell_matrix": [[-2, -3, 1], [0, 3, -1], [-1, -3, -1]], "nearest_image_Å": 13.2}, "run_times": ["r²SCAN relaxation in VASP, with core levels and a triplet's single point, 3 runs (168 atoms): 1,166 to 3,416 s each on 16 vCPUs (AMD EPYC, Intel Xeon).", "r²SCAN relaxation of the perfect cell in VASP, with core levels (168 atoms): 1,183 s on 16 vCPUs (AMD EPYC).", "r²SCAN single point in VASP, and its Bader charges in critic2, 4 runs (168 atoms): 760 to 911 s each on 16 vCPUs (AMD EPYC).", "r²SCAN single points without a core hole and with each, in VASP, from a semilocal warm-up, 4 runs (168 atoms): 1,199 to 3,421 s each on 16 vCPUs (AMD EPYC).", "HSE06 single point without a core hole, in VASP, from a semilocal warm-up, 4 runs (168 atoms): 2,788 to 4,202 s each on 16 vCPUs (AMD EPYC).", "HSE06 single point with a core hole, in VASP, from a semilocal warm-up, 9 runs (168 atoms): 2,747 to 3,921 s each on 16 vCPUs (AMD EPYC, Intel Xeon).", "PBEsol single points without a core hole and with each, in VASP, from a semilocal warm-up, 4 runs (168 atoms): 424 to 3,202 s each on 16 vCPUs (AMD EPYC).", "PBEsol single point without a core hole, in VASP, from a semilocal warm-up (168 atoms): 293 s on 16 vCPUs (AMD EPYC)."]}